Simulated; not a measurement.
{"guest": "Ir", "face": "Ta(110)", "about": "Ir in place of Ta, from the face inwards. That bears on whether it gathers at the face of a growing film of Ta, or is buried in it.", "method": "Plane-wave PAW DFT in VASP 6.6.1, with its usual datasets at 450 eV. rev-vdW-DF2 made the structures, from the proposals of the learned potential PET-MAD. RPBE, BEEF-vdW and r²SCAN+rVV10 are single points on those, with all lengths scaled to each one's own lattice. The face is an ideal one, in a small cell with no other defect, and energies are electronic unless they say otherwise. The slab is Ta48, 11.6 Å thick with its lowest 16 atoms held, in a cell of 0.62 nm² by 25.2 Å. Its k-mesh is 3×3 for structures and 4×4 shifted for energies, which are extrapolated from a Gaussian smearing of 0.2 eV, and have a dipole correction. The slab's runs have no spin, and each state was tested for a magnet from one start in rev-vdW-DF2. Against rev-vdW-DF2's, lengths are +1.2% in RPBE, +0.7% in BEEF-vdW, +0.1% in r²SCAN+rVV10. The guest is counted from solid Ir, and the atom that it replaces from solid Ta.", "search": "One Ta atom was replaced in each of 3 of its planes. At each site, PET-MAD relaxed 32 starts up to 1.5 Å off the site, and DFT the lowest one or two that stayed within 2.4 Å of it and left the other atoms on theirs. Any structure in which whole planes of the film had slid was set aside, even if lower, since these values are for the unfaulted film. The guest may be lower between the atoms, on top of the face, or where a neighbour has filled the site, none of which is sought here, and nor is any barrier.", "known_errors": ["Our check against measurements, mostly quoted ones, had only lone atoms in pure metals, with no halogen and only two on a lattice site. It added the interstitials' zero-point energies. For the deepest H's energy against the enthalpy of solution in the bulk, in 14 cases (H), rev-vdW-DF2 was off by a mean 0.11 eV (24% of their mean size), and by 21% in the changes between them, which met our mark. The first figure is 42% in RPBE, 52% in BEEF-vdW and 23% in r²SCAN+rVV10. For the face's state against the deepest, beside the enthalpy of segregation, in 15 cases (C, S, Si and H), rev-vdW-DF2 was off by a mean 0.29 eV (23% of their mean size), and by 56% in the changes between them, which missed our mark. The first figure is 25% in RPBE, 25% in BEEF-vdW and 30% in r²SCAN+rVV10. Those on a lattice site were off by 0.70 eV (50%) and 0.75 eV (79%), against measurements that we had marked beforehand as weak.", "In random samples, the differences between a case's states and tops moved by a mean 0.01 eV (1% of their mean size) and at most 0.10 eV, in 174 cases, with two more k-points each way in rev-vdW-DF2. Lone atoms' formation energies then moved by a mean 0.01 eV (1% of their mean size) and at most 0.14 eV, in 171 cases. The Bader charges' grid wasn't tested.", "Our DFT code, a second code with its own datasets, differed on the energies between states and tops by a mean 0.02 eV (1% of their mean size) and at most 0.14 eV, in 122 cases, and in r²SCAN+rVV10 by a mean 0.02 eV (1% of their mean size) and at most 0.15 eV, in 122 cases. It didn't repeat the formation energies.", "On lattice sites, a larger slab moved those differences in rev-vdW-DF2 by a mean 0.11 eV (13% of their mean size) and at most 0.53 eV, in 18 cases, and the formation energies by a mean 0.09 eV (5% of their mean size) and at most 0.59 eV, in 20 cases.", "Between the atoms, a larger slab moved those differences in rev-vdW-DF2 by a mean 0.08 eV (4% of their mean size) and at most 0.37 eV, in 9 cases, and the formation energies by a mean 0.05 eV (4% of their mean size) and at most 0.20 eV, in 9 cases.", "With three times the starts, on the same potential, 1 of 119 states and 1 of 15 tops were new or over 0.05 eV lower."], "sites": [{"site_under_the_outermost_atoms_Å": 0.0, "the_guest_lies": "in the site", "formation_energy_eV": {"rev-vdW-DF2": -1.66, "RPBE": -1.73, "BEEF-vdW": -1.73, "r²SCAN+rVV10": -1.84, "range": "0.18 eV, 10% of their mean size", "signs": "agree"}, "energy_over_that_at_4.6_Å_eV": {"rev-vdW-DF2": 0.26, "RPBE": 0.11, "BEEF-vdW": 0.1, "r²SCAN+rVV10": 0.23, "range": "0.16 eV, 91% of their mean size", "signs": "agree"}, "in_rev-vdW-DF2": {"move_off_the_site_Å": 0.2, "height_over_the_clean_face's_outermost_atoms_Å": -0.2, "nearest_neighbours_Å": {"Ta": [2.62, 2.63, 2.82, 2.82, 2.82, 2.82, 3.14, 3.15]}, "bader_charge_e": -1.53, "largest_move_of_a_film_atom_Å": 0.05, "it_and_its_neighbours_Å": "Ir 0.00 0.00 -0.20; Ta -1.35 0.95 -2.25; Ta 1.35 -0.95 -2.24; Ta -2.64 -0.96 0.00; Ta 0.02 2.81 0.00; Ta -0.02 -2.81 0.00; Ta 2.65 0.96 0.00; Ta 1.38 1.94 -2.26; Ta -1.37 -1.95 -2.26"}}, {"site_under_the_outermost_atoms_Å": 2.2, "the_guest_lies": "in the site", "formation_energy_eV": {"rev-vdW-DF2": -1.41, "RPBE": -1.39, "BEEF-vdW": -1.35, "r²SCAN+rVV10": -1.59, "range": "0.24 eV, 17% of their mean size", "signs": "agree"}, "energy_over_that_at_4.6_Å_eV": {"rev-vdW-DF2": 0.5, "RPBE": 0.45, "BEEF-vdW": 0.48, "r²SCAN+rVV10": 0.49, "range": "0.05 eV, 10% of their mean size", "signs": "agree"}, "in_rev-vdW-DF2": {"move_off_the_site_Å": 0.04, "height_over_the_clean_face's_outermost_atoms_Å": -2.29, "nearest_neighbours_Å": {"Ta": [2.73, 2.73, 2.82, 2.82, 2.84, 2.84, 2.84, 2.84, 3.28, 3.28, 3.29, 3.29, 3.32, 3.32]}, "bader_charge_e": -1.64, "largest_move_of_a_film_atom_Å": 0.09, "it_and_its_neighbours_Å": "Ir 0.00 0.00 -2.29; Ta 1.31 -0.93 -0.08; Ta -1.31 0.93 -0.08; Ta 1.34 -0.95 -4.58; Ta -1.34 0.95 -4.58; Ta -2.67 -0.94 -2.27; Ta 0.00 -2.84 -2.27; Ta 0.00 2.84 -2.27; Ta 2.68 0.94 -2.27; Ta -1.36 -1.93 -0.01; Ta 1.36 1.93 -0.01; Ta -1.35 -1.91 -4.60; Ta 1.35 1.91 -4.60; Ta 2.71 -1.91 -2.28; Ta -2.71 1.92 -2.28"}}, {"site_under_the_outermost_atoms_Å": 4.6, "the_guest_lies": "in the site", "formation_energy_eV": {"rev-vdW-DF2": -1.91, "RPBE": -1.84, "BEEF-vdW": -1.83, "r²SCAN+rVV10": -2.08, "range": "0.25 eV, 13% of their mean size", "signs": "agree"}, "in_rev-vdW-DF2": {"move_off_the_site_Å": 0.04, "height_over_the_clean_face's_outermost_atoms_Å": -4.62, "nearest_neighbours_Å": {"Ta": [2.81, 2.81, 2.82, 2.82, 2.83, 2.83, 2.83, 2.83, 3.3, 3.31, 3.31, 3.31, 3.33, 3.33]}, "bader_charge_e": -1.72, "largest_move_of_a_film_atom_Å": 0.08, "it_and_its_neighbours_Å": "Ir 0.00 0.00 -4.62; Ta 1.33 -0.94 -6.91; Ta -1.33 0.94 -6.91; Ta 1.33 -0.95 -2.32; Ta -1.34 0.94 -2.32; Ta 2.67 0.94 -4.61; Ta 0.01 -2.83 -4.61; Ta -0.01 2.83 -4.61; Ta -2.67 -0.94 -4.61; Ta 1.35 1.91 -2.29; Ta -1.35 -1.91 -2.29; Ta -1.36 -1.92 -6.95; Ta 1.36 1.92 -6.95; Ta 2.72 -1.93 -4.61; Ta -2.72 1.93 -4.61"}}], "run_times": ["rev-vdW-DF2 single points on a crystal at several volumes in VASP, 2 runs (1 atoms): 359 to 398 s each on 16 vCPUs (AMD EPYC).", "RPBE single points on a crystal at several volumes in VASP, 2 runs (1 atoms): 25 to 35 s each on 16 vCPUs (AMD EPYC).", "BEEF-vdW single points on a crystal at several volumes in VASP, 2 runs (1 atoms): 226 to 386 s each on 16 vCPUs (AMD EPYC, Intel Xeon).", "r²SCAN+rVV10 single points on a crystal at several volumes in VASP, 2 runs (1 atoms): 80 to 97 s each on 16 vCPUs (AMD EPYC).", "a search with the learned potential PET-MAD, 4 runs (48 atoms): 24 to 61 s each on 16 vCPUs (AMD EPYC, Intel Xeon).", "rev-vdW-DF2 relaxation of a slab in VASP, with the learned potential PET-MAD choosing the steps, 5 runs (48 atoms): 746 to 1,178 s each on 16 vCPUs (AMD EPYC, Intel Xeon).", "rev-vdW-DF2 single point on a slab in VASP, with Bader's charges by critic2, 4 runs (48 atoms): 451 to 702 s each on 16 vCPUs (AMD EPYC).", "RPBE, BEEF-vdW and r²SCAN+rVV10 single points on a slab in VASP, 4 runs (48 atoms): 1,835 to 2,590 s each on 16 vCPUs (AMD EPYC, Intel Xeon).", "rev-vdW-DF2 test for spin in VASP, 4 runs (48 atoms): 1,242 to 1,923 s each on 16 vCPUs (AMD EPYC, Intel Xeon)."]}